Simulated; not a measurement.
{"formula": "MgGe2Se3", "space_group": "Immm", "property": "Seebeck coefficient against doping and temperature", "of": {"carriers": "holes"}, "method": {"name": "Boltzmann equation at a constant relaxation time, on r²SCAN's bands with spin–orbit coupling", "program": "The DFT code and BoltzTraP2 26.3.1", "known_error": "In our tests on 18 doped crystals with gaps under 1 eV in r²SCAN, it missed 76 measured coefficients by 24 μV/K in the median, and nine in ten by under 100."}, "notes": ["BoltzTraP2 interpolated the bands from 770 k-points that symmetry leaves distinct, and misses further points near the edges by about 6 meV.", "Each mass is that of one parabolic band with as many holes and the same conductivity or Seebeck coefficient. Those are of the holes alone, and count the undoped crystal's own among them.", "The values without an axis are for grains of all orientations side by side.", "While one sign of carrier conducts, the coefficient depends on how the relaxation time changes with energy, and not on its length. The second set of values has scattering in proportion to the density of states, which in doped crystals missed measurements by more, nearly always falling short, and sometimes had the wrong sign.", "Doping only moves the Fermi level in the static crystal's bands, which is crude at 10²¹ per cm³. Phonon drag and polarons are left out, and whether the crystal can be so doped or so heated isn't calculated."], "caution": "Some of these results are doubtful; see the notes after them.", "structure": {"cell": {"a": 3.962, "b": 5.588, "c": 11.849}, "sites": [["Mg", "2a", 0, 0, 0], ["Ge", "4i", 0, 0, 0.335], ["Se", "2d", 0.5, 0, 0.5], ["Se", "4j", 0.5, 0, 0.1613]], "relaxed_in": "r²SCAN", "starting_structure": "a calculated one from the Alexandria database"}, "values": {"net_doping_per_cm3": [1e+18, 1e+19, 1e+20, 1e+21], "seebeck_coefficient_microvolt_per_K": {"300 K": [364, 177, 63, null], "600 K": [462, 273, 123, 70], "900 K": [178, 335, 180, 94]}, "seebeck_coefficient_with_scattering_by_density_of_states_microvolt_per_K": {"300 K": [316, 133, 15, null], "600 K": [398, 206, 50, -20], "900 K": [340, 256, 87, -9]}, "seebeck_coefficient_by_axis_microvolt_per_K": {"a": {"300 K": [393, 206, 99, null], "600 K": [519, 328, 166, 50], "900 K": [346, 391, 213, 76]}, "b": {"300 K": [360, 173, 50, null], "600 K": [448, 259, 105, 83], "900 K": [110, 314, 164, 107]}, "c": {"300 K": [365, 179, 75, null], "600 K": [475, 284, 137, 56], "900 K": [330, 353, 189, 77]}}, "conductivity_over_relaxation_time_1e18_per_ohm_m_s": {"300 K": [0.18, 1.7, 14, null], "600 K": [0.16, 1.5, 13, 88], "900 K": [0.3, 1.4, 12, 83]}, "conductivity_over_relaxation_time_by_axis_1e18_per_ohm_m_s": {"a": {"300 K": [0.055, 0.57, 7.9, null], "600 K": [0.068, 0.69, 8.6, 73], "900 K": [0.15, 0.79, 8.5, 67]}, "b": {"300 K": [0.4, 3.8, 27, null], "600 K": [0.33, 3.2, 25, 150], "900 K": [0.64, 2.7, 22, 140]}, "c": {"300 K": [0.075, 0.73, 6.4, null], "600 K": [0.069, 0.68, 6.4, 45], "900 K": [0.12, 0.65, 6.0, 41]}}, "undoped_seebeck_coefficient_microvolt_per_K": {"600 K": -59, "900 K": -47}, "undoped_seebeck_coefficient_with_scattering_by_density_of_states_microvolt_per_K": {"600 K": 368, "900 K": 284}, "undoped_seebeck_coefficient_by_axis_microvolt_per_K": {"a": {"600 K": 189, "900 K": 165}, "b": {"600 K": -144, "900 K": -121}, "c": {"600 K": 332, "900 K": 166}}, "undoped_conductivity_over_relaxation_time_1e18_per_ohm_m_s": {"600 K": 0.015, "900 K": 0.27}, "undoped_conductivity_over_relaxation_time_by_axis_1e18_per_ohm_m_s": {"a": {"600 K": 0.005, "900 K": 0.12}, "b": {"600 K": 0.035, "900 K": 0.59}, "c": {"600 K": 0.0044, "900 K": 0.092}}, "undoped_carriers_of_each_sign_per_cm3": {"600 K": 4.8e+16, "900 K": 1e+18}, "fermi_level_below_the_valence_band_top_eV": {"300 K": [-0.05, 0.03, 0.18, null], "600 K": [-0.15, -0.02, 0.16, 0.49], "900 K": [-0.25, -0.1, 0.12, 0.46]}, "conductivity_mass_in_electron_masses": {"300 K": [0.16, 0.16, 0.2, null], "600 K": [0.18, 0.18, 0.21, 0.32], "900 K": [0.21, 0.21, 0.23, 0.34]}, "seebeck_mass_in_electron_masses": {"300 K": [0.36, 0.36, 0.46, null], "600 K": [0.4, 0.41, 0.5, 1.2], "900 K": [0.48, 0.49, 0.58, 1.1]}, "highest_power_factor_over_relaxation_time_1e10_W_per_m_K2_s": {"300 K": 15, "600 K": 43, "900 K": 73}, "doping_at_that_power_factor_per_cm3": {"300 K": 9e+20, "600 K": 1e+21, "900 K": 1e+21}, "seebeck_coefficient_at_that_power_factor_microvolt_per_K": {"300 K": 42, "600 K": 70, "900 K": 94}, "with_a_coefficient_of_at_least_100_microvolt_per_K": {"highest_power_factor_over_relaxation_time_1e10_W_per_m_K2_s": {"300 K": 5.6, "600 K": 22, "900 K": 70}, "doping_at_that_power_factor_per_cm3": {"300 K": 2e+19, "600 K": 2e+20, "900 K": 8e+20}, "seebeck_coefficient_at_that_power_factor_microvolt_per_K": {"300 K": 135, "600 K": 100, "900 K": 100}}, "gap_of_these_bands_eV": 0.68}, "ground_state": {"method": "r²SCAN", "program": "dft", "energy_above_hull_meV_per_atom": 106, "magnetic_order": "none"}, "notes_on_the_results": {"notes": ["The undoped crystal's own electrons and holes change the coefficient by 10 μV/K or more up to 10¹⁹ per cm³ at 900 K, and the second set's often at heavier doping and lower temperature too. Those values hang on the gap, and on giving electrons and holes the same relaxation time. r²SCAN usually makes a gap too narrow. HSE06 gives these bands a gap of 0.88 eV.", "The bands have a gap of 0.68 eV, against a gap of 0.69 eV without spin–orbit coupling.", "Within 0.3 eV of their top, the valence bands have maxima at a point near k = (0, 0.58, 0) (2 valleys) and at the zone-boundary point k = (0, 0, 1) (one valley, 0.16 eV lower). Here k is in the reciprocal axes of the conventional cell. Valleys with a barrier of under 15 meV between them count as one.", "The undoped values hang on the gap, and the coefficient above all on the assumption that electrons and holes have the same relaxation time. At 600 and 900 K the two sets disagree even in its sign, so the bands alone don't settle it. At 600 K they hold only for a perfect crystal, since a real one's defects can outnumber so few carriers. At 300 K the gap is too wide for the sums to give them.", "A null Seebeck coefficient at one doping is where the Fermi level would lie over 0.5 eV beyond the gap, which wasn't calculated.", "The highest power factor is sought among the dopings of 10¹⁷ to 10²¹ per cm³ that give the coefficient the carriers' own sign, and leave the Fermi level within 0.5 eV of the gap. At 300, 600 and 900 K it is still rising at one of those limits. At 300, 600 and 900 K its coefficient is under 100 μV/K in size, so the carriers' own conduction of heat would leave a poor thermoelectric.", "The remaining notes are on the crystal's structure and ground state.", "At its size, the gap in r²SCAN is typically 20 to 40% too narrow, by our tests, and can be under half the real one."]}, "run_times": {"this_property": ["r²SCAN+SOC single point with band energies, 4 runs (6 atoms, 144 k-points): from 15 s (bands at 65 k-points) to 59 s (bands at 266 k-points) on 16 vCPUs (Intel Xeon), summing to 2.2 min.", "BoltzTraP2, band interpolation and Boltzmann transport (6 atoms, 6 bands, 770 irreducible k-points): 29 s on 4 vCPUs (AMD EPYC).", "BoltzTraP2, band interpolation and search for valleys (6 atoms, 6 bands, 770 irreducible k-points): 28 s on 4 vCPUs (AMD EPYC).", "Together these used 39 vCPU-minutes."]}}